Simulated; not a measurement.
{"formula": "BeGeAsP", "space_group": "I2_12_12_1", "property": "quasiparticle band gap", "method": {"name": "G₀W₀ from r²SCAN, without phonons or spin–orbit coupling, but for the values that name the coupling", "program": "dft", "known_error": "In our tests on 44 semiconductors without heavy atoms, none an oxide, G₀W₀ from r²SCAN missed the measured band gap by 0.15 eV on average, and was more often too wide."}, "notes": ["For the gap with spin–orbit coupling, each band edge is moved as the coupling moves it in r²SCAN.", "The DFT code gives the quasiparticle levels, and our own scripts extrapolate them in plane waves and k-points and interpolate them onto a denser mesh of k-points.", "Coordinates of k are in the reciprocal axes of the conventional cell."], "values": {"band_gap_eV": 1.62, "gap_type": "indirect", "valence_top_at": "Γ", "conduction_bottom_at": "near k = (0, 0, 0.89)", "least_direct_gap_eV": 1.94, "least_direct_gap_at": "near k = (0, 0, 0.07)", "numerical_error_eV": 0.06, "quasiparticle_weight_at_valence_top": 0.78, "quasiparticle_weight_at_conduction_bottom": 0.79, "gap_between_the_same_states_in_r²SCAN_eV": 0.97, "gap_between_the_same_states_with_bare_exchange_eV": 6.0, "band_gap_with_spin_orbit_eV": 1.56, "least_direct_gap_with_spin_orbit_eV": 1.88}, "structure": {"cell": {"a": 5.284, "b": 5.297, "c": 10.628}, "sites": [["Be", "4c", 0, 0.25, 0.1184], ["Ge", "4c", 0, 0.25, 0.6221], ["As", "4a", 0.2182, 0, 0.25], ["P", "4b", 0.25, 0.4777, 0]], "relaxed_in": "r²SCAN", "starting_structure": "a calculated one from the Open Quantum Materials Database"}, "ground_state": {"method": "r²SCAN", "program": "dft", "energy_above_hull_meV_per_atom": 8, "band_gap_eV": 0.97, "magnetic_order": "none"}, "notes_on_the_results": {"notes": ["On 75 k-points, with the screening and the empty bands cut off at 100 eV, G₀W₀'s gap is an unconverged 1.48 eV. Extrapolating the mesh, from 32 and 75 points, changes that by +0.02 eV. Extrapolating the basis, by runs with harder PAW files and cutoffs of up to 260 eV on a coarser mesh, and by a remainder that is fitted to higher cutoffs in small cells, changes it by +0.12 eV. An edge lies between the mesh's points, where the correction is interpolated. The numerical error is about ±0.06 eV, mostly from the basis."]}, "run_times": {"this_property": ["G₀W₀@r²SCAN quasiparticle energies with their ground state, 5 runs (8 atoms): from 8 s (2×2×2 k-mesh, 374 bands, 100 eV screening cutoff) to 99 s (2×2×2 k-mesh, 1,454 bands, 260 eV screening cutoff) on 4 vCPUs (AMD EPYC), summing to 3.1 min.", "G₀W₀@r²SCAN quasiparticle energies with their ground state (8 atoms, 75 k-points, 374 bands, 100 eV screening cutoff): 19 s on 16 vCPUs (AMD EPYC).", "r²SCAN single point with band energies, 2 runs (8 atoms, 144 k-points): 8 s (bands at 3 k-points) and 9 s (bands at 21 k-points) on 4 vCPUs (AMD EPYC).", "r²SCAN+SOC single point with band energies (8 atoms, 96 k-points, with a search for the band edges over many further k-points): 12 s on 16 vCPUs (AMD EPYC).", "Together these used 22 vCPU-minutes."]}}